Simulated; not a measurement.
{"material": "amorphous Si₆₈H₁₄O₁₀N₈ at 2.371 g/cm³", "nominal_atomic_percent": {"H": 14.0, "N": 8.0, "O": 10.0, "Si": 68.0}, "how_its_cells_were_made": "Learned potentials (NEPs) cooled 6 melts of about 110 atoms (starting temperature 2600 to 3400 K) at 5.7 to 480 K/ps, at the stated density. Of several coolings of each, the amorphous one of lowest energy was annealed by the learned potential PET-MAD. The amorphous ones were 5 from NEP89 and 1 from the NEP fitted to PBEsol. VASP, in r²SCAN+rVV10 without spin, then relaxed each glass's atoms at 0 K. Springs hindered gas molecules from forming while it was hot, and O from bonding to C or H. The density is an input. So fast a quench leaves far more dangling bonds than a real film has, and the composition may really crystallise or unmix.", "cell": "Number 4 of 6. One cell's values scatter about the glass's.", "atoms_in_the_cell": {"H": 15, "N": 9, "O": 11, "Si": 74}, "structure": {"method": "A learned potential's quench, last relaxed in r²SCAN+rVV10 by our DFT code.", "cubic_cell_side_angstrom": 11.882, "positions_angstrom": {"H": [[11.64, 1.84, 9.9], [6.97, 3.69, 7.63], [6.95, 3.34, 4.21], [9.02, 2.99, 2.22], [4.04, 0.64, 8.83], [0.94, 0.06, 10.11], [8.4, 0.83, 3.02], [6.37, 5.54, 9.57], [9.45, 1.01, 0.85], [10.21, 10.63, 8.24], [10.0, 4.5, 5.2], [0.39, 4.63, 4.52], [4.23, 0.09, 11.51], [8.02, 4.49, 5.61], [2.92, 4.47, 10.95]], "N": [[0.8, 4.74, 9.41], [11.46, 1.83, 2.11], [8.11, 6.1, 7.7], [2.23, 2.39, 9.5], [11.24, 2.23, 4.79], [0.73, 3.29, 11.84], [8.06, 8.87, 8.35], [0.03, 2.78, 7.55], [9.86, 4.21, 8.8]], "O": [[6.99, 1.65, 5.64], [4.97, 2.93, 9.5], [7.84, 0.22, 7.71], [11.37, 0.36, 6.63], [6.69, 0.97, 10.06], [9.16, 1.49, 9.43], [5.81, 2.62, 0.02], [8.86, 11.67, 5.32], [9.35, 2.08, 6.64], [9.91, 3.25, 11.25], [7.55, 3.45, 10.07]], "Si": [[8.19, 7.73, 7.06], [10.48, 3.31, 2.18], [0.05, 6.24, 6.85], [11.37, 9.79, 7.81], [11.73, 9.39, 2.35], [8.2, 0.61, 1.55], [9.13, 3.05, 9.84], [10.18, 7.53, 5.81], [2.01, 9.91, 3.34], [8.27, 0.91, 6.32], [5.48, 8.64, 10.29], [3.02, 7.24, 1.08], [2.12, 7.53, 10.79], [0.82, 11.71, 7.53], [1.63, 6.14, 2.76], [4.81, 5.92, 0.32], [10.99, 7.69, 8.81], [10.96, 1.91, 6.43], [3.3, 4.69, 5.42], [11.41, 7.04, 2.22], [11.49, 4.32, 8.19], [2.76, 4.08, 3.2], [9.07, 8.65, 9.76], [5.63, 6.81, 3.62], [3.18, 10.91, 11.62], [6.82, 3.87, 2.84], [8.83, 9.37, 3.02], [1.74, 6.48, 5.15], [1.88, 8.79, 5.49], [1.04, 11.74, 11.59], [6.76, 9.93, 8.85], [9.56, 7.16, 3.58], [3.8, 6.48, 7.97], [4.76, 4.84, 2.37], [11.07, 4.1, 0.14], [9.26, 5.83, 8.96], [6.03, 9.01, 0.66], [9.19, 10.61, 10.93], [2.74, 1.84, 2.48], [6.29, 8.14, 5.8], [8.01, 0.24, 9.36], [5.25, 5.91, 6.07], [4.94, 1.1, 2.87], [7.95, 10.27, 0.99], [2.51, 0.5, 6.04], [5.17, 6.35, 9.89], [5.42, 1.47, 5.22], [8.62, 6.72, 11.04], [3.76, 2.11, 8.74], [1.73, 0.27, 3.89], [11.01, 3.88, 4.31], [3.19, 8.78, 7.59], [6.92, 6.85, 0.77], [3.28, 9.32, 9.92], [6.27, 2.5, 10.36], [11.42, 9.46, 5.52], [7.7, 6.01, 2.83], [10.74, 6.41, 0.1], [3.67, 2.57, 6.44], [10.01, 10.97, 4.33], [0.75, 1.74, 8.81], [5.22, 9.72, 7.1], [1.61, 6.18, 8.82], [3.78, 9.45, 1.49], [11.45, 0.94, 3.63], [11.32, 10.12, 0.1], [7.24, 4.89, 6.81], [6.47, 2.09, 1.43], [0.9, 1.84, 0.96], [4.79, 10.64, 3.38], [1.73, 3.73, 10.49], [4.49, 11.27, 5.62], [6.49, 9.03, 3.66], [11.83, 8.11, 10.89]]}}, "density": {"method": "It's an input.", "g_per_cm3": 2.37}, "pressure": {"method": "The static pressure at that density, in r²SCAN+rVV10 by our DFT code.", "known_error": "It was within 1.5 GPa of VASP's in 19 films. It depends on the quench, and isn't a prediction of a deposited film's stress.", "gpa": 2.1}, "thermal_conductivity": {"method": "Calculated by the harmonic theory of Allen and Feldman, in r²SCAN+rVV10 without spin, by our plane-wave PAW DFT code. That relaxed the cell's atoms again at its volume, to 0.003 eV/Å, and found its force constants by perturbation theory, at 500 eV and the k-point (¼, ¼, ¼). They were interpolated to 4×4×4 wavevectors. The long-ranged forces of the Born charges are left out in this cell, and the levels there are smeared by 0.05 eV. A mode's diffusivity sums its couplings to the others by the heat flux, and we gave that sum's delta function a Gaussian's standard deviation of 1.2 meV, which is four spacings of the lower half of the modes. The modes have Bose–Einstein statistics, and the structure is frozen at every temperature. Anharmonicity, the long free paths of sound waves, any electrons' heat and a film's interfaces are left out.", "known_error": "It failed its check, and can read far too low. For 17 films of silicon nitride, silicon and carbon at room temperature, it gave a median 0.7 of the measured value, and 0.4 to 1.0 for eight in ten. It told them apart no better than one constant does. Hydrogenated silicon came out at a third of the measured value, and a bulk diamond-like carbon at under a tenth. Three carbon films read 0.8 to 1.5 at room temperature, and 0.4 to 0.9 at 100 K.", "cautions": ["Some of these results are doubtful; see the notes after them."], "at_300_k_w_per_m_k": 0.67, "along_x_y_and_z_at_300_k_w_per_m_k": [0.703, 0.583, 0.724], "by_temperature_w_per_m_k": {"100 K": 0.405, "150 K": 0.527, "200 K": 0.598, "250 K": 0.642, "300 K": 0.67, "400 K": 0.702, "500 K": 0.718, "600 K": 0.728}, "notes_on_the_results": {"cautions": ["In this cell, halving or doubling the Gaussian changes the value at 100 K by 12%.", "Its response to a field was very uneven, or off by over 10% by the program's estimate, so it was run again without the field."]}}, "run_times": ["r²SCAN+rVV10 relaxation, perturbation theory with a field and Allen–Feldman sums in our DFT code (109 atoms): 901 s on 16 vCPUs (AMD EPYC).", "r²SCAN+rVV10 relaxation, perturbation theory and Allen–Feldman sums in our DFT code (109 atoms): 750 s on 16 vCPUs (AMD EPYC)."]}